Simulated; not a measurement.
{"formula": "NiCr3(SO4)6", "space_group": "R3", "property": "relaxed structure and formation energy", "method": {"name": "r²SCAN+U (U = 2.4 eV on Ni and 1 eV on Cr)", "program": "dft", "known_error": "On oxides and halides with a U in our tests, it missed measured formation enthalpies by 0.03 eV per atom and volumes by 1% on average. Its competing phases and elements may have used any of our builds. Put on one zero, their energies agreed within 0.13 meV per atom in nine of ten, but about one magnetic run in fifty ended in another state."}, "notes": ["A learned potential took the relaxation's first steps, and DFT finished it. No distortion of lower symmetry was looked for, except any that an order of spins or orbitals brings, so the crystal may be unstable against one.", "The hull is built from a list of measured and predicted phases of these elements, in the same method. Most of those were relaxed by a learned potential and then loosely by DFT, which in a few left the potential's cell as it was.", "The energies of the metals with a U, and of O₂, F₂ and Cl₂, each have a shift that is fitted to measured formation enthalpies.", "A label such as Cr1 counts that element's sites, in the structure's order.", "Our list of phases has no other structure of this formula, so none was compared.", "The relaxed crystal is itself among the listed phases, one from the Materials Project.", "In our tests on oxides, the gap in r²SCAN with a U missed measured ones by 0.5 eV on average, and was about as often too wide as too narrow.", "r²SCAN+U can choose the wrong magnetic order, or give one to a crystal that really has none."], "caution": "Some of these results are doubtful; see the notes after them.", "values": {"formation_energy_eV_per_atom": -1.675, "energy_above_hull_meV_per_atom": 17, "band_gap_eV": 0.08, "gap_is_direct": false, "least_direct_gap_eV": 0.16, "density_g_per_cm3": 3.12, "volume_Å3_per_atom": 12.4, "magnetic_order": "ferrimagnetic", "kind_of_order_is_decided_in_this_method": false, "net_moment_μB_per_formula_unit": 6.0, "dimensions_of_bonding": 3, "is_polar": true, "nearest_neighbours_Å": {"S–O": 1.45, "Cr–O": 1.93, "Ni–O": 2.03}, "neighbours": {"Ni": "6 O (3 at 2.03 and 3 at 2.05 Å) [NiO₆ octahedron]", "Cr1 and Cr2": "6 O at 1.94 to 1.98 Å [CrO₆ octahedron, angles 84 to 99°]", "Cr3": "6 O (3 at 1.93 and 3 at 1.94 Å) [CrO₆ octahedron]", "S1 and S2": "4 O at 1.45 to 1.50 Å", "O1, O2, O3, O5, O6 and O8": "1 S at 1.47 to 1.50 Å and 1 Cr at 1.93 to 1.98 Å (S–O–Cr 135 to 153°)", "O4 and O7": "1 S at 1.45 Å and 1 Ni at 2.03 to 2.05 Å (S–O–Ni 135 to 140°)"}, "lowest_mixture_of_other_formulas": [{"formula": "Cr2(SO4)3", "space_group": "R-3", "share_of_atoms": 0.75, "formation_energy_eV_per_atom": -1.794}, {"formula": "NiS2O7", "space_group": "P2_1", "share_of_atoms": 0.147, "formation_energy_eV_per_atom": -1.45, "structure_is_from": "our own calculations"}, {"formula": "NiSO4", "space_group": "Cmcm", "share_of_atoms": 0.088, "formation_energy_eV_per_atom": -1.521, "structure_is_from": "the Materials Project"}, {"formula": "O2", "share_of_atoms": 0.015}], "energy_above_that_mixture_meV_per_atom": 17}, "structure": {"cell": {"a": 8.136, "c": 22.059}, "sites": [["Ni", "3a", 0, 0, -0.0006], ["Cr", "3a", 0, 0, 0.2064], ["Cr", "3a", 0, 0, 0.4937], ["Cr", "3a", 0, 0, 0.6995], ["S", "9b", 0.001, 0.7097, 0.0992], ["S", "9b", 0.0504, 0.3777, 0.2673], ["O", "9b", -0.0154, 0.1897, 0.5424], ["O", "9b", 0.0471, 0.8316, 0.442], ["O", "9b", 0.0864, 0.8612, 0.7489], ["O", "9b", 0.0867, 0.853, 0.0521], ["O", "9b", 0.1418, 0.6875, 0.8238], ["O", "9b", 0.1624, 0.4659, 0.9296], ["O", "9b", 0.1872, 0.4281, 0.6138], ["O", "9b", 0.1996, 0.4448, 0.3157]], "relaxed_in": "r²SCAN+U (U = 2.4 eV on Ni and 1 eV on Cr)", "before_relaxation": {"source": "a calculated one from the Materials Project", "space_group": "R3", "cell": {"a": 8.295, "c": 22.302}, "sites": [["Ni", "3a", 0, 0, 0], ["Cr", "3a", 0, 0, 0.2059], ["Cr", "3a", 0, 0, 0.4943], ["Cr", "3a", 0, 0, 0.6994], ["S", "9b", 0.0033, 0.7117, 0.0994], ["S", "9b", 0.0464, 0.3772, 0.2673], ["O", "9b", 0.0009, 0.201, 0.5425], ["O", "9b", 0.0376, 0.8301, 0.4395], ["O", "9b", 0.0821, 0.855, 0.7518], ["O", "9b", 0.0842, 0.8523, 0.0516], ["O", "9b", 0.1338, 0.6749, 0.8241], ["O", "9b", 0.1596, 0.4627, 0.9283], ["O", "9b", 0.1873, 0.4338, 0.6141], ["O", "9b", 0.1916, 0.4414, 0.3153]]}}, "notes_on_the_results": {"notes": ["Through its 6 O, Ni shares corners with 6 S. Through its 6 O, each Cr shares corners with 6 S. Through its 4 O, each S shares corners with 1 Ni and 3 Cr.", "The formation energy is relative to Ni's fitted energy, Cr's fitted energy, orthorhombic S₈ and O₂'s fitted energy.", "The magnetic order is undecided, since the lowest states are too close to rank with confidence.", "Occupations of the d shells' natural orbitals, out of 1 for each spin, with U = 1 eV on Cr and 2.4 eV on Ni: Ni, majority 1.00 × 3, 0.99 × 2 and minority 1.00, 0.99 × 2, 0.11 × 2; Cr1, majority 0.96 × 3, 0.28 × 2 and minority 0.22 × 2, 0.09 × 2, 0.08; Cr2, majority 0.97 × 2, 0.90, 0.28 × 2 and minority 0.22 × 2, 0.09 × 3; Cr3, majority 0.97 × 2, 0.65, 0.33 × 2 and minority 0.26 × 2, 0.14, 0.10 × 2.", "The electrons with a U may settle in several states, and this is the lowest that a search found in this cell.", "The band gap is indirect, from the zone-boundary point k = (0.5, 0, 0.5) to Γ. Both edges of the gap belong to the majority spin. The least direct gap within one spin lies at a point near k = (0.36, −0.1, 0.14). Here k is in the reciprocal axes of the conventional cell."]}, "run_times": {"relaxation_and_ground_state": ["The learned potential PET-OMat, first guess at the structure, which DFT may not use (34 atoms): 13 s on 4 vCPUs (AMD EPYC).", "r²SCAN+U single point, 44 runs (spin-polarised): from 15 s (34 atoms, 25 k-points) to 2.3 min (68 atoms, 108 k-points) on 16 vCPUs (AMD EPYC), summing to 40 min.", "r²SCAN+U single point, 2 runs (34 atoms, 16 k-points, spin-polarised, light settings): 23 to 24 s each on 4 vCPUs (AMD EPYC).", "r²SCAN+U search for the lowest filling of the orbitals, 2 runs (34 atoms, 9 k-points, spin-polarised, light settings): 48 s to 3.0 min each on 4 vCPUs (AMD EPYC).", "r²SCAN+U relaxation, 8 runs (spin-polarised): from 88 s (34 atoms, 98 k-points, 9 steps) to 6.2 min (34 atoms, 120 k-points, 10 steps) on 16 vCPUs (AMD EPYC), summing to 22 min.", "r²SCAN+U single point (34 atoms, 4×4×4 k-mesh, light settings): 43 s on 16 vCPUs (AMD EPYC).", "r²SCAN+U single point with band energies, 2 runs (34 atoms, 6×6×6 k-mesh, spin-polarised): 72 s (bands at 25 k-points) and 1.9 min (bands at 91 k-points) on 16 vCPUs (AMD EPYC).", "Together these used 18 vCPU-hours."]}}